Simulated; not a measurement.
{"formula": "YScMg", "space_group": "I4mm", "property": "a calculation that gave no result", "of": {"calculation": "magnetocrystalline anisotropy", "settings": {"functional": "r2SCAN", "self-consistent": false}}, "method": {"name": "magnetocrystalline anisotropy, for the crystal as relaxed in r²SCAN", "program": "dft"}, "notes": ["The remaining notes are on the crystal's structure and ground state.", "r²SCAN can give a metal moments that are too large, or that the real one lacks, and can choose the wrong order."], "structure": {"cell": {"a": 3.532, "c": 12.954}, "sites": [["Y", "2a", 0, 0, 0], ["Sc", "2a", 0, 0, 0.3232], ["Mg", "2a", 0, 0, 0.673]], "relaxed_in": "r²SCAN", "starting_structure": "a calculated one from the Alexandria database"}, "ground_state": {"method": "r²SCAN", "program": "dft", "energy_above_hull_meV_per_atom": 47, "magnetic_order": "ferromagnetic"}, "notes_on_the_results": {"notes": ["The anisotropy is not settled, since the spins' response to spin–orbit coupling could not be solved."]}, "run_times": {"this_calculation": ["r²SCAN single point with force-theorem magnetic anisotropy, stopped by an error (3 atoms, 512 k-points, spin-polarised): 16 s on 16 vCPUs (AMD EPYC)."]}}